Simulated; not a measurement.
{"formula": "Zn4TeSe3", "space_group": "R3m", "property": "a calculation that gave no result", "of": {"calculation": "a switching path"}, "method": {"name": "a switching path, for the crystal as relaxed in r²SCAN+rVV10", "program": "The DFT code for the ground state"}, "notes": ["The remaining notes are on the crystal's structure and ground state.", "Without spin–orbit coupling, a narrow gap in r²SCAN+rVV10 of a compound of Sb, Te, Hg or Tl can be too wide as well as too narrow.", "With spin–orbit coupling a gap in r²SCAN+rVV10 is usually too narrow, so it needn't be nearer the real one than the gap without."], "structure": {"cell": {"a": 4.07, "c": 39.843}, "sites": [["Zn", "3a", 0, 0, 0], ["Zn", "3a", 0, 0, 0.2418], ["Zn", "3a", 0, 0, 0.4943], ["Zn", "3a", 0, 0, 0.7469], ["Te", "3a", 0, 0, 0.3077], ["Se", "3a", 0, 0, 0.061], ["Se", "3a", 0, 0, 0.5557], ["Se", "3a", 0, 0, 0.8083]], "relaxed_in": "r²SCAN+rVV10", "starting_structure": "a calculated one from the Alexandria database"}, "ground_state": {"method": "r²SCAN+rVV10", "program": "dft", "energy_above_hull_meV_per_atom": 23, "magnetic_order": "none"}, "notes_on_the_results": {"notes": ["The polarisation would be the change from a reference, a non-polar structure halfway to the reversed crystal, and each one that DFT was given couldn't be relaxed, or changed too far as it relaxed. The search found only far references, which take a large shear, or a shift of over 1.2 Å for some atom or 0.56 Å as a root mean square. A real crystal may well not switch by so long a route. Of four far references that were found, DFT was given only the nearest two."]}, "run_times": {"this_calculation": ["The learned potential PET-OMat, screening of polarisation-switching paths (8 atoms, 4 paths): 26 s on 4 vCPUs (AMD EPYC).", "r²SCAN+rVV10 relaxation, 4 runs (8 atoms): from 13 s (240 k-points, 7 steps) to 17 s (60 k-points, 27 steps) on 16 vCPUs (AMD EPYC), summing to 57 s.", "r²SCAN+rVV10 single point, 2 runs (8 atoms, 588 k-points): 8 to 12 s each on 16 vCPUs (AMD EPYC).", "Together these used 22 vCPU-minutes."]}}